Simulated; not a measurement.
{"formula": "Ca3Lu4O9", "space_group": "R3", "property": "electronic permittivity and Born charges", "method": {"name": "HSE06 perturbation theory, with the ions held, on the structure from r²SCAN", "program": "dft", "known_error": "In our tests of HSE06 on 19 crystals without moments, the electronic permittivity was typically 2% from the measured one, and at worst 35% too low."}, "notes": ["Those differ slightly, which adds to the error of any difference between the runs, and can by itself fail a check.", "The indices and the reflectance, at normal incidence, hold well below the gap and above the vibrations, and the polarisability is by Clausius and Mossotti's relation. A single permittivity is a mean over directions, and the single index and the reflectance follow from the mean electronic permittivity. The principal indices are listed lowest first, and the birefringence is their spread.", "Tensors have x along a and y in the plane of a and b, and a Born tensor is that of the atom at its site's listed position, with a row for each direction of the field. An element's sites are numbered in the structure's order.", "The structure's stability wasn't tested in HSE06.", "The remaining notes are on the crystal's structure and ground state.", "The gap in r²SCAN is typically 20 to 30% too narrow, by our tests."], "caution": "Some of these results are doubtful; see the notes after them.", "structure": {"cell": {"a": 5.705, "c": 24.493}, "sites": [["Ca", "3a", 0, 0, 0], ["Ca", "3a", 0, 0, 0.1749], ["Ca", "3a", 0, 0, 0.5614], ["Lu", "3a", 0, 0, 0.3054], ["Lu", "3a", 0, 0, 0.4308], ["Lu", "3a", 0, 0, 0.7431], ["Lu", "3a", 0, 0, 0.8702], ["O", "9b", 0.0246, 0.7167, 0.3701], ["O", "9b", 0.0585, 0.3444, 0.4793], ["O", "9b", 0.0575, 0.7159, 0.919]], "relaxed_in": "r²SCAN", "starting_structure": "a guess, made by putting other elements into another crystal's structure, and relaxing or resizing it with learned potentials"}, "values": {"electronic_permittivity": 3.49, "refractive_index": 1.87, "principal_refractive_indices": [1.862, 1.862, 1.876], "birefringence": 0.013, "reflectance_below_the_gap": 0.091, "electronic_polarisability_Å3_per_formula_unit": 24.9, "electronic_permittivity_tensor": [[3.47, 0, 0], [0, 3.47, 0], [0, 0, 3.52]], "born_charges_e": [{"site": "Ca1", "mean": 2.38, "tensor": [[2.41, 0.02, 0], [-0.02, 2.41, 0], [0, 0, 2.3]]}, {"site": "Ca2", "mean": 2.35, "tensor": [[2.49, 0.01, 0], [-0.01, 2.49, 0], [0, 0, 2.07]]}, {"site": "Ca3", "mean": 2.38, "tensor": [[2.54, 0.03, 0], [-0.03, 2.54, 0], [0, 0, 2.06]]}, {"site": "Lu1", "mean": 3.56, "tensor": [[3.08, -0.03, 0], [0.03, 3.08, 0], [0, 0, 4.52]]}, {"site": "Lu2", "mean": 3.52, "tensor": [[3.47, 0.07, 0], [-0.07, 3.47, 0], [0, 0, 3.63]]}, {"site": "Lu3", "mean": 3.43, "tensor": [[3.56, 0.05, 0], [-0.05, 3.56, 0], [0, 0, 3.19]]}, {"site": "Lu4", "mean": 3.65, "tensor": [[3.59, -0.19, 0], [0.19, 3.59, 0], [0, 0, 3.76]]}, {"site": "O1", "mean": -2.35, "tensor": [[-2.47, 0.4, -0.46], [0.39, -2.2, -0.19], [-0.54, -0.07, -2.38]]}, {"site": "O2", "mean": -2.39, "tensor": [[-1.93, -0.04, 0.24], [-0.05, -2.83, -0.36], [0.22, -0.44, -2.4]]}, {"site": "O3", "mean": -2.36, "tensor": [[-2.53, 0.34, -0.54], [0.34, -2.14, 0.22], [-0.68, 0.22, -2.39]]}]}, "ground_state": {"method": "r²SCAN", "program": "dft", "energy_above_hull_meV_per_atom": 96, "magnetic_order": "none"}, "notes_on_the_results": {"notes": ["The field's k-mesh was a little too coarse. So HSE06's response is corrected by two thirds of the change that r²SCAN shows from that mesh to a converged one, since HSE06's electronic permittivity changed by about that share in our tests. Uncorrected, the mean electronic permittivity is 3.47."]}, "run_times": {"this_property": ["HSE06 single point (16 atoms, 16 k-points): 15 s on 16 vCPUs (AMD EPYC).", "HSE06 DFPT permittivity and Born charges with their ground state (16 atoms, 16 k-points): 7.3 min on 16 vCPUs (AMD EPYC).", "r²SCAN DFPT permittivity and Born charges with their ground state (16 atoms, 16 k-points): 4.1 min on 4 vCPUs (AMD EPYC).", "r²SCAN DFPT permittivity and Born charges with their ground state (16 atoms, 49 k-points, further k-points of its own for the field's response): 19 s on 16 vCPUs (AMD EPYC).", "Together these used 2.4 vCPU-hours."]}}